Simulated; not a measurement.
{"material": "amorphous SiO₂/largely crystalline HfO₂ with an oxide layer of 50% B and 50% P", "family": "dipole layers between amorphous silica and largely crystalline hafnia", "design": {"dopant": "P", "codopant": "B", "share": 50}, "added_cations_1e14_per_cm2": {"B": 3.63, "P": 3.63}, "method": "Learned potentials made this structure. NEP89 quenched the two films, and PET-MAD relaxed them, and then, with every mass set to 25 u, melted the middle of the stack at 5000 K, held it at 3200 K for 4.5 ps, cooled it to 1400 K in 9 ps and then to 100 K, and relaxed it. r²SCAN at 500 eV (PAW, Γ point, dipole correction) then relaxed it for up to 12 steps, towards 0.12 eV/Å. Atoms tagged 0 stayed where the potentials put them, and those tagged 2 moved as one body. The undoped stacks' and crystalline oxides' values were calculated beforehand in the DFT code, with the same PAW files. A threshold shift is the vacuum step of a blank, which is the same stack with a layer of HfO₂, less this stack's. In trials with P alone, no chain of bonds joined the silica to the hafnia in 3 of 16 cells. The shift of such a cell is that of two separate faces with the oxide between them, and not of a bonded gate stack.", "check_against_measurements": "This method missed its check: for six elements, differences between mean shifts were 0.32 V off, where 0.25 was allowed and predicting no change gives 0.44. That supports a large change's direction, and not its size. The other quantities are unchecked. No measured shift was compared for B. No measured shift was compared for P.", "limits": "There is no silicon channel, gate metal or fixed charge, and the layer was put at the interface by hand. The potentials have no explicit long-range electrostatics. PET-MAD's energies favour large dipoles more than r²SCAN's do, so it probably exaggerates differences between layers. The slab's free faces can set its gap. The melt's height is fixed by an assumed volume for each oxide, which the added thickness mostly repeats.", "note": "This is one small glass. Its step scatters from glass to glass by 0.6 to 1.2 V, depending on the layer, so only the mean of many is a prediction. A state's shares are as the DFT code divides it among the atoms, and another division would give other shares.", "zero_of_the_shifts": "The blank only adds HfO₂ to HfO₂, which should shift nothing, yet its vacuum step lies 0.26 ± 0.05 V from that of the stack with no layer, for an unknown cause. So the zero of these shifts is unsure by about that much, and those from the blank were mostly more negative than the measured ones.", "threshold_shift_of_all_cells_V": {"mean": -0.343, "standard_error": 0.113, "cells": 126, "mean_from_the_stack_with_no_layer": -0.078}, "r2SCAN": {"vacuum_step_hafnia_less_silica_eV": -5.248, "slab_gap_eV": 0.62, "highest_filled_state_shares": {"O": 0.95, "Si": 0.05, "Hf": 0.0, "P": 0.0, "B": 0.0}, "lowest_empty_state_shares": {"O": 0.39, "Si": 0.0, "Hf": 0.61, "P": 0.0, "B": 0.0}, "threshold_shift_V": 3.853, "largest_force_left_eV_per_angstrom": 0.104, "dopants": {"B": {"effective_coordination_number": 2.89, "oxygen_bond_angstrom": 1.365, "share_of_its_oxygens_on_Si": 0.18, "share_of_its_oxygens_on_Hf": 0.55}, "P": {"effective_coordination_number": 3.97, "oxygen_bond_angstrom": 1.536, "share_of_its_oxygens_on_Si": 0.06, "share_of_its_oxygens_on_Hf": 0.81}}, "Si_O_Si_bridges": 47, "oxygens_on_one_Si": 3, "O_O_bonds": 0}, "structure_from_the_learned_potentials": {"cell_angstrom": [10.5, 10.5, 30.0], "elements": "O O Si O Si O O O O O Si Si O O O O O O O Si O O Si O O O O O Si O O O O Si O Si O Si O O Si O O O Si O O O Si O Si Si Si Si Si O O O O O O O O O Si Si Si Si O Si O Si O O O Hf O O O O O O O Hf Hf O O O O O Hf Hf O O O O O O Hf Hf O O Hf O Hf O O Hf Hf O Hf Hf O O Hf O Hf O O Hf O O O O O O Hf O Hf O O Hf O O O Hf O Hf Hf O O Hf Hf O P O O B O O O O B O B P O O O O P O O B O O O P", "tags": "111011001000011111000100110010101011101010011011010000000011000001111111212212121112222111212211112111111221122112221222212122221122111211222112111111111111111111111111", "positions_angstrom": [[1.977, 3.36, 12.212], [10.198, 4.666, 9.718], [1.369, 0.776, 9.659], [2.556, 7.418, 8.927], [0.861, 2.175, 12.478], [7.61, 1.539, 13.194], [2.048, 0.667, 8.1], [3.734, 3.728, 6.166], [1.411, 9.631, 10.005], [0.396, 8.59, 7.882], [4.088, 7.032, 8.577], [5.14, 9.681, 7.048], [4.251, 5.845, 7.489], [0.712, 1.188, 11.254], [4.412, 10.102, 10.72], [7.757, 4.03, 12.609], [0.17, 7.302, 10.08], [0.733, 5.608, 11.929], [7.866, 5.01, 7.778], [4.957, 4.532, 6.851], [5.914, 10.472, 8.249], [8.213, 10.5, 9.526], [1.022, 4.642, 8.74], [4.654, 8.32, 7.787], [5.148, 1.817, 11.928], [6.523, 8.778, 10.424], [7.579, 8.41, 8.078], [7.849, 2.363, 8.517], [8.513, 2.626, 12.417], [9.134, 9.117, 6.006], [9.982, 2.827, 13.01], [1.551, 3.405, 7.828], [7.03, 4.356, 10.112], [1.189, 8.236, 9.231], [6.057, 9.997, 12.801], [10.144, 5.955, 10.763], [4.625, 7.919, 12.149], [7.139, 3.821, 8.597], [3.45, 5.536, 12.053], [9.204, 5.132, 5.634], [2.094, 4.814, 11.516], [6.347, 9.361, 5.972], [3.873, 10.435, 6.375], [2.201, 4.823, 9.874], [5.431, 9.177, 11.548], [7.524, 7.031, 5.891], [6.083, 5.835, 12.072], [10.386, 1.364, 9.005], [2.306, 0.413, 6.516], [2.847, 1.562, 10.223], [7.704, 5.474, 6.229], [7.001, 9.549, 9.072], [0.225, 5.644, 6.022], [2.143, 3.384, 6.286], [7.676, 8.526, 6.453], [5.615, 3.677, 8.068], [6.231, 4.824, 5.822], [2.024, 1.841, 5.783], [4.799, 6.541, 9.924], [8.631, 2.18, 10.898], [0.423, 7.21, 5.566], [0.58, 5.734, 7.616], [1.295, 9.807, 5.851], [1.266, 4.502, 5.458], [0.193, 8.676, 6.291], [4.697, 6.434, 11.534], [7.381, 5.103, 11.48], [8.855, 1.478, 9.469], [8.634, 6.123, 11.288], [6.082, 1.088, 13.072], [3.192, 0.49, 12.766], [3.827, 0.976, 11.323], [9.205, 6.872, 22.708], [5.834, 5.497, 18.914], [7.455, 9.624, 24.481], [5.708, 8.336, 24.102], [3.883, 0.107, 20.793], [2.209, 4.352, 22.518], [5.741, 7.941, 18.787], [3.959, 1.942, 24.54], [7.584, 6.565, 16.888], [8.035, 4.367, 16.037], [1.819, 7.257, 19.249], [9.211, 3.093, 24.106], [0.457, 0.508, 23.007], [5.713, 4.344, 22.521], [0.461, 1.942, 24.535], [5.558, 1.402, 14.613], [3.858, 5.088, 20.633], [0.152, 3.056, 20.261], [9.206, 8.336, 24.1], [9.103, 9.604, 20.262], [3.952, 9.626, 24.476], [7.456, 7.184, 24.528], [2.459, 2.105, 19.73], [2.889, 9.85, 18.478], [7.482, 8.24, 20.669], [8.774, 8.664, 18.59], [7.457, 5.753, 23.002], [7.155, 1.504, 19.262], [8.398, 4.474, 18.467], [1.873, 4.827, 16.103], [5.734, 9.204, 20.416], [5.75, 0.091, 18.888], [2.283, 9.285, 20.432], [3.954, 7.186, 24.528], [3.957, 4.381, 24.473], [2.066, 3.857, 20.466], [9.136, 4.38, 20.356], [0.452, 9.627, 24.472], [3.955, 5.755, 23.002], [5.879, 4.268, 20.416], [0.896, 0.009, 17.503], [7.461, 1.94, 24.542], [3.958, 0.508, 23.014], [0.459, 4.383, 24.469], [4.19, 6.638, 19.004], [5.711, 9.594, 22.523], [2.208, 6.874, 22.704], [5.711, 3.09, 24.108], [2.21, 1.622, 22.719], [0.625, 0.113, 20.51], [5.707, 6.868, 22.711], [9.756, 6.335, 19.22], [2.204, 9.598, 22.518], [9.209, 4.347, 22.518], [2.21, 3.094, 24.104], [5.71, 1.619, 22.726], [3.932, 5.336, 15.632], [0.231, 8.126, 20.76], [9.208, 1.623, 22.722], [7.458, 0.505, 23.015], [5.265, 2.547, 19.606], [4.59, 1.647, 16.904], [3.146, 7.078, 14.921], [2.206, 8.338, 24.097], [0.685, 5.611, 20.891], [4.013, 1.18, 18.785], [0.456, 5.757, 22.996], [7.462, 4.38, 24.476], [9.201, 9.598, 22.521], [7.624, 7.059, 18.816], [0.426, 1.592, 18.63], [0.457, 7.187, 24.524], [4.331, 1.87, 15.419], [9.076, 0.867, 19.066], [3.995, 3.295, 15.023], [2.967, 7.704, 16.099], [1.32, 1.41, 13.857], [3.635, 6.999, 17.122], [2.194, 8.814, 16.375], [9.817, 2.845, 17.278], [2.537, 0.88, 13.868], [7.616, 3.041, 20.526], [1.961, 9.699, 17.383], [0.5, 6.866, 19.92], [1.61, 4.659, 18.664], [3.951, 8.005, 20.554], [7.36, 2.443, 17.47], [1.939, 2.562, 17.338], [2.228, 4.063, 17.36], [5.897, 5.426, 15.655], [7.387, 0.244, 20.9], [7.136, 5.522, 16.18], [3.755, 4.397, 17.556], [7.522, 5.588, 20.861], [3.19, 0.856, 15.113], [8.443, 3.507, 17.252]]}, "structure_after_r2SCAN": {"cell_angstrom": [10.5, 10.5, 30.0], "elements": "O O Si O Si O O O O O Si Si O O O O O O O Si O O Si O O O O O Si O O O O Si O Si O Si O O Si O O O Si O O O Si O Si Si Si Si Si O O O O O O O O O Si Si Si Si O Si O Si O O O Hf O O O O O O O Hf Hf O O O O O Hf Hf O O O O O O Hf Hf O O Hf O Hf O O Hf Hf O Hf Hf O O Hf O Hf O O Hf O O O O O O Hf O Hf O O Hf O O O Hf O Hf Hf O O Hf Hf O P O O B O O O O B O B P O O O O P O O B O O O P", "tags": "111011001000011111000100110010101011101010011011010000000011000001111111212212121112222111212211112111111221122112221222212122221122111211222112111111111111111111111111", "positions_angstrom": [[1.947, 3.346, 12.256], [10.204, 4.661, 9.735], [1.365, 0.756, 9.656], [2.556, 7.418, 8.927], [0.845, 2.151, 12.502], [7.575, 1.536, 13.246], [2.048, 0.667, 8.1], [3.734, 3.728, 6.166], [1.422, 9.623, 10.019], [0.396, 8.59, 7.882], [4.088, 7.032, 8.577], [5.14, 9.681, 7.048], [4.251, 5.845, 7.489], [0.706, 1.155, 11.297], [4.428, 10.052, 10.716], [7.763, 4.021, 12.644], [0.179, 7.304, 10.098], [0.739, 5.606, 11.946], [7.866, 5.01, 7.778], [4.957, 4.532, 6.851], [5.914, 10.472, 8.249], [8.185, 10.503, 9.582], [1.022, 4.642, 8.74], [4.654, 8.32, 7.787], [5.096, 1.716, 12.038], [6.519, 8.697, 10.379], [7.579, 8.41, 8.078], [7.849, 2.363, 8.517], [8.493, 2.604, 12.438], [9.134, 9.117, 6.006], [9.956, 2.755, 13.068], [1.551, 3.405, 7.828], [7.043, 4.337, 10.125], [1.189, 8.236, 9.231], [6.152, 9.881, 12.734], [10.151, 5.955, 10.769], [4.616, 7.863, 12.14], [7.139, 3.821, 8.597], [3.46, 5.463, 12.084], [9.204, 5.132, 5.634], [2.08, 4.786, 11.523], [6.347, 9.361, 5.972], [3.873, 10.435, 6.375], [2.196, 4.803, 9.892], [5.443, 9.089, 11.5], [7.524, 7.031, 5.891], [6.076, 5.785, 12.089], [10.378, 1.363, 9.047], [2.306, 0.413, 6.516], [2.837, 1.527, 10.266], [7.704, 5.474, 6.229], [7.001, 9.549, 9.072], [0.225, 5.644, 6.022], [2.143, 3.384, 6.286], [7.676, 8.526, 6.453], [5.615, 3.677, 8.068], [6.231, 4.824, 5.822], [2.024, 1.841, 5.783], [4.78, 6.498, 9.928], [8.603, 2.167, 10.925], [0.423, 7.21, 5.566], [0.58, 5.734, 7.616], [1.295, 9.807, 5.851], [1.266, 4.502, 5.458], [0.193, 8.676, 6.291], [4.689, 6.372, 11.527], [7.394, 5.082, 11.486], [8.836, 1.476, 9.481], [8.644, 6.106, 11.322], [6.105, 0.948, 13.07], [3.148, 0.332, 12.766], [3.798, 0.886, 11.342], [9.499, 6.266, 22.759], [6.126, 4.977, 18.959], [7.749, 9.018, 24.533], [6.002, 7.73, 24.153], [4.168, -0.444, 20.86], [2.503, 3.746, 22.569], [6.04, 7.419, 18.8], [4.253, 1.336, 24.592], [7.849, 6.118, 16.896], [8.162, 3.909, 16.046], [2.075, 6.798, 19.308], [9.505, 2.487, 24.157], [0.751, -0.098, 23.059], [6.007, 3.738, 22.572], [0.755, 1.336, 24.586], [5.582, 1.022, 14.671], [4.155, 4.527, 20.703], [0.431, 2.584, 20.14], [9.5, 7.73, 24.152], [9.425, 9.095, 20.321], [4.246, 9.02, 24.527], [7.75, 6.578, 24.58], [2.727, 1.615, 19.638], [3.159, 9.334, 18.549], [7.778, 7.709, 20.68], [9.145, 8.151, 18.646], [7.751, 5.147, 23.053], [7.476, 0.963, 19.292], [8.658, 4.014, 18.476], [2.102, 4.665, 16.202], [6.016, 8.647, 20.439], [6.057, -0.447, 18.924], [2.55, 8.753, 20.489], [4.248, 6.58, 24.579], [4.251, 3.775, 24.525], [2.371, 3.337, 20.468], [9.405, 3.875, 20.375], [0.746, 9.021, 24.524], [4.249, 5.149, 23.053], [6.152, 3.731, 20.442], [1.237, -0.37, 17.536], [7.755, 1.334, 24.594], [4.252, -0.098, 23.065], [0.753, 3.777, 24.52], [4.479, 6.122, 18.955], [6.005, 8.988, 22.574], [2.502, 6.268, 22.755], [6.005, 2.484, 24.16], [2.504, 1.016, 22.771], [0.901, -0.48, 20.764], [6.001, 6.262, 22.763], [10.051, 5.796, 19.266], [2.498, 8.992, 22.569], [9.503, 3.741, 22.57], [2.504, 2.488, 24.155], [6.004, 1.013, 22.778], [4.16, 4.998, 15.541], [0.475, 7.555, 20.854], [9.502, 1.017, 22.773], [7.752, -0.101, 23.066], [5.554, 1.993, 19.678], [4.607, 1.189, 16.948], [3.453, 6.768, 14.898], [2.5, 7.732, 24.148], [0.981, 5.076, 20.946], [4.318, 0.635, 18.83], [0.75, 5.151, 23.047], [7.756, 3.774, 24.528], [9.495, 8.992, 22.573], [7.941, 6.574, 18.806], [0.648, 1.27, 18.433], [0.751, 6.581, 24.575], [4.354, 1.481, 15.448], [9.404, 0.371, 19.098], [4.085, 2.942, 15.124], [3.285, 7.358, 16.09], [1.35, 1.4, 13.895], [3.952, 6.652, 17.115], [2.496, 8.446, 16.385], [9.95, 2.379, 17.154], [2.499, 0.746, 13.851], [7.921, 2.518, 20.516], [2.273, 9.275, 17.421], [0.781, 6.338, 19.979], [1.961, 4.309, 18.766], [4.246, 7.452, 20.568], [7.531, 1.998, 17.545], [2.057, 2.357, 17.275], [2.48, 3.808, 17.377], [6.105, 5.078, 15.646], [7.687, -0.29, 20.95], [7.342, 5.11, 16.17], [4.02, 4.087, 17.559], [7.798, 5.032, 20.933], [3.152, 0.58, 15.119], [8.591, 3.062, 17.245]]}, "run_times": ["melt and quench of 2 cells with the learned potential PET-MAD, 64 runs (168 atoms): 2,124 to 6,098 s each on 4 vCPUs (AMD EPYC, Intel Xeon).", "r²SCAN relaxation, 128 runs (168 atoms): 118 to 1,279 s each on 16 vCPUs (AMD EPYC, Intel Xeon).", "HSE06 single point, 4 runs (168 atoms): 417 to 1,063 s each on 16 vCPUs (AMD EPYC, Intel Xeon)."]}